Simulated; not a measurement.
{"formula": "SrCu2Sn2", "space_group": "C2/m", "property": "phonon-limited electrical resistivity", "method": {"name": "Harmonic phonons and their coupling to the electrons by linear response in r²SCAN, without spin–orbit coupling, and then the Boltzmann equation, whose result our own script scales to the converged plasma energy", "program": "dft", "known_error": "In our tests it gave 0.35 to 1.6 times the measured resistivities of 37 compounds, and typically 0.85 times."}, "notes": ["The mesh of phonons stands for a supercell 11 Å wide. The electrons' smearing of 0.4 eV, with which the phonons were calculated, can hide a weak charge-density wave. For the sums over the Fermi surface, the phonons and their coupling were interpolated onto a much denser mesh.", "The resistivity that is given without an axis is the inverse of the conductivity's mean over directions, the mean free path is a mean too, and the plasma energy a root mean square.", "In our tests on 20 superconductors, λ in r²SCAN was typically 1.5 times the value inferred from experiment."], "caution": "Some of these results are doubtful; see the notes after them.", "values": {"resistivity_300K_microohm_cm": 19, "principal_resistivity_300K_microohm_cm": [16, 19, 26], "directions_of_principal_resistivity": ["at 7° to a", "along b", "at 25° to c"], "resistivity_rise_300K_percent_per_K": 0.35, "resistivity_77K_microohm_cm": 3.8, "resistivity_of_8nm_wire_along_best_of_three_axes_300K_microohm_cm": 28, "current_weighted_mean_free_path_300K_nm": 8.8, "drude_lifetime_300K_fs": 10, "electronic_thermal_conductivity_by_wiedemann_franz_300K_W_per_m_K": 38, "plasma_energy_eV": 4.9, "principal_plasma_energy_eV": [4.1, 5.1, 5.5], "directions_of_principal_plasma_energy": ["at 24° to c", "along b", "at 6° to a"], "root_mean_square_fermi_speed_1e6_m_per_s": 0.75, "states_of_both_spins_at_fermi_level_per_eV_per_atom": 0.37, "electron_phonon_coupling_lambda": 0.4, "transport_electron_phonon_coupling": 0.4, "phonon_energy_below_which_half_of_the_transport_coupling_lies_meV": 10, "phonon_energy_below_which_half_of_the_resistivity_at_77K_lies_meV": 9.9}, "structure": {"cell": {"a": 11.261, "b": 4.305, "c": 4.846, "beta": 107.93}, "sites": [["Sr", "2a", 0, 0, 0], ["Cu", "4i", 0.2592, 0, 0.862], ["Sn", "4i", 0.3533, 0, 0.4262]], "relaxed_in": "r²SCAN", "starting_structure": "a calculated one from the Materials Project"}, "ground_state": {"method": "r²SCAN", "program": "dft", "energy_above_hull_meV_per_atom": 0, "magnetic_order": "none"}, "notes_on_the_results": {"notes": ["In μΩ cm, the resistivity is 1207 times the transport coupling, λ_tr, over the square of the plasma energy in eV, times 0.98 for how fully 300 K excites the phonons, and times 0.99 for the rest: the current favours the states that scatter least, and the bands change within kT of the Fermi level. The rise with temperature and the value at 77 K are by Ziman's formula, which at 77 K lay 10 to 80% above the full Boltzmann equation in our tests.", "The wire is a square one along a, the best of three directions at right angles, whose walls scatter every electron diffusely. Wires in other directions may differ: in our two tests on cubic metals, they gave up to 7% more in NiAl, and about twice as much in ReO₃.", "The mean free path isn't scaled to the converged plasma energy, and its convergence with the mesh for the Fermi surface wasn't checked. With an eighth of the points on the mesh for the Fermi surface, the resistivity comes out within 1%, and the wire's differs by 1%. The full mesh's density of states is within 3% of the converged one. The phonons' own mesh wasn't refined. The phonons were calculated directly at none of the wavevectors that would double the primitive cell, so an instability there could be missed.", "The remaining notes are on the crystal's structure and ground state.", "Learned potentials relaxed some other structures of this formula and put them higher, and DFT didn't calculate them, so one may still be lower."]}, "run_times": {"this_property": ["r²SCAN single point, 2 runs (5 atoms): 4 s (100 k-points) and 30 s (800 k-points) on 4 vCPUs.", "r²SCAN relaxation (5 atoms, 360 k-points, 4 steps): 8 s on 16 vCPUs (Intel Xeon).", "r²SCAN DFPT electron–phonon coupling with its ground state, Boltzmann resistivity and Eliashberg equations (5 atoms, 405 k-points, 15-point q-mesh, 7,680-point fine k- and q-mesh): 65 min on 60 vCPUs (Intel Xeon).", "Together these used 65 vCPU-hours."]}}